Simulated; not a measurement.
{"property": "core-level binding energies and their shifts (XPS)", "surface": "bare CoSi₂(111), ending in a Si–Co–Si trilayer", "species": "SiH2 (silylene), adsorbed whole. Its Si is bonded to 1 Co and 1 Si of the surface.", "structure_from": "r²SCAN+rVV10 in our DFT code relaxed it, after a search with a learned potential. It's the lowest structure found in which the adsorbate stays whole, and its reactions, which may lead lower, weren't searched for. In that functional it lies at -3.94 eV from the clean slab and the free adsorbate.", "series": ["Core levels after adsorption of SiHx on bare CoSi₂(111), ending in a Si–Co–Si trilayer, changing the number of H", "Core levels after adsorption of SiH2 on bare silicides and aluminides, changing the compound"], "slab": "The slab was cut from the bulk crystal, with 3 Si–Co–Si trilayers. The lowest is held at the bulk's places. Here its cell has 55 Si, 27 Co and 2 H in all, on 1.10 nm², which makes 0.91 of the added species per nm².", "definition": "A binding energy is the energy that takes one electron out of that atom's core shell, with the other electrons relaxed and the nuclei held, as in the main line of an X-ray photoelectron spectrum (XPS). It counts from the Fermi level. For a shift from a gas, the clean face's work function is added. A shift is this line less the other, so that a positive one is a higher binding energy. Its initial-state part is the change in the depth of the shell's Kohn–Sham level without a hole, and its final-state part is the rest, which is negative where the hole is better screened. Satellites, multiplets and vibrations are left out.", "method": "Plane-wave PAW DFT in VASP 6.6.1, in r²SCAN, RPBE and PBEsol, all on that one structure, with a cutoff of 450 eV, real-space projectors, Gaussian smearing of 0.15 eV, a shifted 3×3 mesh, and the Coulomb kernel cut off across the vacuum. The PAW files are Si_GW, Co and H. Each energy is the difference of two self-consistent total energies, with and without the hole (ΔSCF). The hole is spherical and has no spin, and the rest of the core is frozen. The runs have no spin. The electron goes to the Fermi level. Our own classical correction, for a charge and its mirror image with the calculated dipole, takes out the repulsion of the hole's periodic images. Charges are Bader's, from critic2, and count the hole's own. They're only a rough guide to a shift, since a hole makes its atom's basin swell, and the border between two atoms of one element moves easily. So a species' gain of Bader electrons overstates what the hole draws from the slab, most of all where its atom is bonded to the surface. A bond here is a distance within about 0.4 Å of the sum of two covalent radii.", "scale": "The calculation gives only differences, so each functional is made to match one measured line of each element, which no shift depends on: Si 2p3/2 at 107.1 eV in SiH4 gas (our estimate from the 107.3 eV that Ozaki et al., 2016 give for Si 2p, which we take for the doublet's centre); Co 2p3/2 at 778.06 eV from the Fermi level in CoTe₂ (as given by Shelke et al., 2025).", "known_errors": "Our lab check was on faces of metals, clean and with atoms or small molecules. r²SCAN missed 19 measured shifts of the substrate's own top atoms by 0.07 eV on average, or 20% of their mean size (RPBE by 0.06 eV and PBEsol by 0.06 eV), and by 0.1 at most, and had the right sign in 15 of the 15 of 0.2 eV or more. It missed 34 binding energies by 0.20 eV on average, or 0.05% (RPBE by 0.26 eV and PBEsol by 0.27 eV), and by 0.7 at most. In a change of those from one species or surface to another it missed by 0.29 eV, or 23% of the changes' mean size. That met our own marks. It had no case like this one, with such a species on this sort of substrate, so these values' errors may be larger. The scale of Co is set in a metallic crystal, and carries over to other materials less well. On such scales r²SCAN's binding energies of gases were off from measurements by -0.1 to +0.1 eV for Sn, -1.2 to -0.3 eV for Ti, -1.1 to -0.3 eV for Cr, +0.3 to +0.4 eV for Fe and +0.2 to +0.9 eV for Co (at most 0.3%), and no other element was tested. A distance between such a line and another element's has that error too, and shifts between like compounds should be surer. On the molecules by which we chose the PAW files, r²SCAN's shifts differed on average from those of all-electron PySCF, whose whole core relaxes, by 0.18 eV for Si (7%; 6 molecules; 0.11 eV in the final-state part alone) and 0.04 eV for Co (5%; 2 molecules; 0.17 eV in the final-state part alone). In tests on Al, Cu or Ru, a line moved by 0.02 eV on average and 0.07 at most with the holes twice as far apart, at the same coverage (6 holes, in PBEsol); by 0.01 eV on average and 0.02 at most with a finer k-mesh (6 holes, in PBEsol); by 0.04 eV on average and 0.14 at most with a cutoff of 600 eV and exact projectors (6 holes, in r²SCAN). At the top of a tall species the holes' distance moved one by 0.11 eV. No thicker slab of a metal was tested. No shift of a surface species from a free molecule was checked against measurements, and such a one also has the error of the face's vacuum level. The lines are for this coverage, and include the field of the species in the other cells. In three PBEsol tests outside metals, a quarter of the coverage moved a line by 0.14 to 0.37 eV, or 14 to 27% of the species' change to the vacuum level. A line also depends on its structure: bonds 0.02 Å shorter moved one molecule's Hf 4f by 0.22 eV.", "substrate": {"about": "Its own lines are of a hole in a supercell of 81 atoms of the bulk crystal, at the slab's calculated lattice. The scales' crystals have lattices of their own, so even a pure metal's line can differ a little from the one that sets its scale.", "binding_energy_eV": {"Co 2p3/2": {"r²SCAN": 778.54, "RPBE": 778.61, "PBEsol": 778.59}, "Si 2p3/2": {"r²SCAN": 99.39, "RPBE": 99.5, "PBEsol": 99.58}}, "clean_face's_work_function_eV": {"r²SCAN": 5.29, "RPBE": 5.06, "PBEsol": 5.2}, "work_function_with_the_species_in_r²SCAN_eV": 5.1}, "lines": [{"line": "Si 2p3/2", "atom": "Si1", "which_is": "Si in SiH2, bonded to 2 H, and to Co and Si of the surface", "atoms_like_it_with_itself": 1, "bond_lengths_ang": {"H": [1.49, 1.49], "surface Co": [2.26], "surface Si": [2.37]}, "height_over_the_clean_face's_outermost_heavy_atom_ang": 1.6, "binding_energy_eV": {"r²SCAN": 99.24, "RPBE": 99.32, "PBEsol": 99.38}, "shifts": [{"from": "the substrate's own line", "eV": {"r²SCAN": -0.15, "RPBE": -0.18, "PBEsol": -0.2}, "initial-state_part_in_r²SCAN_eV": -0.28, "final-state_part_in_r²SCAN_eV": 0.13}, {"from": "free SiH2's Si bonded to 2 H", "eV": {"r²SCAN": -3.75, "RPBE": -3.92, "PBEsol": -3.84}, "initial-state_part_in_r²SCAN_eV": 0.49, "final-state_part_in_r²SCAN_eV": -4.24}], "in_r²SCAN": {"bader_charge_without_and_with_the_hole_e": [1.46, 0.32], "species'_gain_of_bader_electrons_with_the_hole": 1.46, "correction_for_the_hole's_images_already_included_eV": -0.01}}, {"line": "Co 2p3/2", "atom": "Co2", "which_is": "surface Co bonded to 7 Si, and to Si of the species", "atoms_like_it_with_itself": 1, "bond_lengths_ang": {"Si": "2.26 to 2.37", "species Si": [2.26]}, "height_over_the_clean_face's_outermost_heavy_atom_ang": -0.6, "binding_energy_eV": {"r²SCAN": 778.44, "RPBE": 778.49, "PBEsol": 778.49}, "shifts": [{"from": "the substrate's own line", "eV": {"r²SCAN": -0.11, "RPBE": -0.11, "PBEsol": -0.11}, "initial-state_part_in_r²SCAN_eV": 0.0, "final-state_part_in_r²SCAN_eV": -0.11}], "in_r²SCAN": {"bader_charge_without_and_with_the_hole_e": [-1.16, -0.83], "correction_for_the_hole's_images_already_included_eV": 0.0}}, {"line": "Si 2p3/2", "atom": "Si3", "which_is": "surface Si bonded to 3 Co and 2 Si, and to Si of the species", "atoms_like_it_with_itself": 1, "bond_lengths_ang": {"Co": [2.23, 2.26, 2.35], "Si": [2.58, 2.61], "species Si": [2.37]}, "height_over_the_clean_face's_outermost_heavy_atom_ang": 0.0, "binding_energy_eV": {"r²SCAN": 98.77, "RPBE": 98.9, "PBEsol": 99.03}, "shifts": [{"from": "the substrate's own line", "eV": {"r²SCAN": -0.62, "RPBE": -0.59, "PBEsol": -0.55}, "initial-state_part_in_r²SCAN_eV": -0.49, "final-state_part_in_r²SCAN_eV": -0.13}], "in_r²SCAN": {"bader_charge_without_and_with_the_hole_e": [0.38, -0.64], "correction_for_the_hole's_images_already_included_eV": 0.0}}], "agreement_of_the_functionals": {"shifts_whose_sign_they_agree_on": 4, "shifts_whose_sign_they_disagree_on": 0, "their_mean_span": "0.07 eV, or 6% of the shifts' mean size"}, "clean_face's_top_atoms'_binding_energies_in_r²SCAN_eV": ["Si bonded to 3 Co and 3 Si, 0.0 Å deep: 98.54", "Co bonded to 7 Si, 0.7 Å deep: 778.24", "Si bonded to 4 Co and 3 Si, 1.4 Å deep: 99.23", "Si bonded to 4 Co, 2.9 Å deep: 99.33"], "structure": {"about": "In Å, with z along the outward normal. The atoms with lines are numbered, and the rest of the species and the slab's nearest atoms follow.", "cell_ang": [[11.259, 0.0, 0.0], [-5.629, 9.75, 0.0], [0.0, 0.0, 21.0]], "atoms": ["Si1 0.00 0.00 0.00", "Co2 0.66 -0.03 -2.16", "Si3 -1.30 -1.19 -1.59", "H -0.91 0.99 0.64", "H 0.73 -0.72 1.08", "Co -1.25 -3.31 -2.29", "Co -3.12 -0.05 -2.29", "Si 2.54 -1.15 -1.61", "Si 0.64 2.15 -1.57", "Si 2.50 1.03 -3.06", "Si 0.63 -2.19 -3.04", "Si -1.23 1.02 -3.05", "Si 0.63 -0.05 -4.53", "Si -3.14 -2.23 -3.05", "Si -3.14 2.13 -1.65"]}, "run_times": ["the ground state of a slab in VASP, in PBEsol and then RPBE and then r²SCAN (84 atoms): 1,022 s on 16 vCPUs (Intel Xeon).", "a core hole of a slab in VASP, in PBEsol and then RPBE and then r²SCAN, 3 runs (84 atoms): 1,023 to 1,223 s each on 16 vCPUs (AMD EPYC)."]}